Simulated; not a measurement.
{"formula": "NiIrSi", "space_group": "Pnma", "property": "Bader charges", "method": {"name": "r²SCAN, with Bader's analysis of the density", "program": "our DFT code", "known_error": "In our tests on over 100 crystals, our DFT code's and VASP's mean charges of an element differed by 0.01 e in the median, and by about 0.3 e at most, in perchlorates, where our DFT code's match a calculation with all the electrons."}, "notes": ["A Bader charge is not an oxidation state: in a salt it's usually smaller, and in an alloy it also counts how the atoms share the space.", "Our own script averages the atoms' charges, and gives any maximum of the density on a bond between two like atoms of a non-metal or metalloid to those atoms.", "Electrons between the atoms, as in an electride, count as an atom's unless the density has a maximum there.", "The values leave out spin–orbit coupling."], "structure": {"cell": {"a": 5.099, "b": 3.858, "c": 7.426}, "sites": [["Ni", "4c", 0.0317, 0.25, 0.2094], ["Ir", "4c", 0.1814, 0.25, 0.5651], ["Si", "4c", 0.2011, 0.25, 0.8898]], "relaxed_in": "r²SCAN", "starting_structure": "a calculated one from the Alexandria database"}, "values": {"mean_charges_e": {"Ni": 0.08, "Ir": -1.4, "Si": 1.32}, "mean_basin_volumes_Å3": {"Ni": 10.2, "Ir": 18.1, "Si": 8.2}}, "ground_state": {"method": "r²SCAN", "program": "our DFT code", "energy_above_hull_meV_per_atom": 44, "magnetic_order": "none"}, "notes_on_the_results": {"notes": ["The remaining notes are on the crystal's structure and ground state.", "The crystal lies 44 meV per atom above another structure of this formula, one from OQMD in space group F-43m."]}, "run_times": {"this_property": ["Our DFT code, r²SCAN single point with Bader charges (12 atoms, 600 k-points): 54 s on 4 vCPUs (AMD EPYC)."]}}